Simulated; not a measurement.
{"formula": "SrLaAuS3", "space_group": "Cmcm", "property": "effective masses", "method": {"name": "r²SCAN without spin–orbit coupling or phonons, as the bare bands' conductivity masses, averaged over each edge's carriers at 300 K", "program": "The DFT code and BoltzTraP2 26.3.1", "known_error": "In our tests against HSE06 with spin–orbit coupling, r²SCAN's mean masses were 8% off for the electrons of 12 semiconductors and 13% off for the holes of nine, which were mostly too light."}, "notes": ["A carrier's mass is the harmonic mean over directions.", "The distance to the next band is the least at one k-point, among the states within 0.1 eV of the edge.", "Spin–orbit coupling on its heavy atoms can change the masses markedly.", "The remaining notes are on the crystal's structure and ground state.", "The gap in r²SCAN is typically 20 to 30% too narrow, by our tests."], "values": {"electron_mass_mₑ": 0.33, "electron_masses_by_direction_mₑ": {"along a": 0.3, "along c": 0.35, "along b": 0.35}, "electron_density_of_states_mass_mₑ": 0.32, "effective_density_of_conduction_states_at_300_K_per_cm3": 4.5e+18, "conduction_bottom_at": "Γ", "distance_to_the_next_conduction_band_eV": 0.31, "hole_mass_mₑ": 1.3, "hole_masses_by_direction_mₑ": {"along a": 0.8, "along c": 1.4, "along b": 2.6}, "hole_density_of_states_mass_mₑ": 1.5, "effective_density_of_valence_states_at_300_K_per_cm3": 4.8e+19, "valence_top_at": "Γ", "distance_to_the_next_valence_band_eV": 0.0}, "structure": {"cell": {"a": 4.126, "b": 13.342, "c": 10.78}, "sites": [["Sr", "4c", 0, 0.2474, 0.25], ["La", "4a", 0, 0, 0], ["Au", "4c", 0, 0.5282, 0.25], ["S", "4c", 0, 0.9107, 0.25], ["S", "8f", 0, 0.3559, 0.569]], "relaxed_in": "r²SCAN", "starting_structure": "a calculated one from the Open Quantum Materials Database"}, "ground_state": {"method": "r²SCAN", "program": "dft", "energy_above_hull_meV_per_atom": 77, "magnetic_order": "none"}, "run_times": {"this_property": ["r²SCAN single point with band energies (12 atoms, 48 k-points, bands at 42 k-points): 26 s on 4 vCPUs (AMD EPYC).", "r²SCAN single point with band energies, 5 runs (12 atoms, 48 k-points): from 13 s (bands at 246 k-points) to 31 s (bands at 320 k-points) on 16 vCPUs (AMD EPYC), summing to 93 s.", "BoltzTraP2, band interpolation and Boltzmann transport (12 atoms, 7 bands, 525 irreducible k-points): 11 s on 4 vCPUs (AMD EPYC).", "Together these used 27 vCPU-minutes."]}}